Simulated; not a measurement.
{"formula": "RbBiTe2", "space_group": "R-3m", "property": "lattice thermal conductivity", "of": {"temperature_K": 300}, "method": {"name": "the phonons' Boltzmann equation with three-phonon, four-phonon and isotope scattering, and wave-like tunnelling between branches, on forces from r²SCAN+rVV10", "program": "The DFT code, phono3py 4.13 and FourPhonon 1.3, with our own scripts for the force constants", "known_error": "In our test of r²SCAN near 300 K on 44 crystals that are bonded in three dimensions, it lay typically 13% above single crystals' measured values and 50% above polycrystals', and one in ten was off by a factor of 2."}, "notes": ["The crystal is taken as perfectly ordered, and any mixing of its elements on one kind of site, as in a solid solution, would usually lower the conductivity, and greatly if their masses differ widely.", "The conductivity is a mean over directions, for the perfect lattice as it is at 0 K, whether or not that survives to this temperature.", "The force constants were fitted to the forces in 108 randomly displaced supercells, with Born charges found by perturbation theory with r²SCAN.", "The strongest bonds set the cubic forces' share, which says little of a loosely held atom.", "The carriers' medians are weighted by the heat that each mode carries, and that of the free path needn't be the product of the other two. These medians follow whichever modes still carry the heat, so more scattering can raise them.", "Branches are counted from the lowest at each wavevector.", "The phonons' mesh has 3,969 wavevectors, and a listed mode's share of the heat is that of all its equivalent wavevectors together. The modes nearest Γ also stand for the longer waves that the mesh misses, so their shares, and those of the lowest frequencies, depend on the mesh.", "Tunnelling between branches is in the conductivity, and is left out of the shares of the heat and of the medians.", "Wavevectors q are in the reciprocal axes of the conventional cell.", "The vibrations are calculated without spin–orbit coupling, which can shift them with such heavy atoms.", "The remaining notes are on the crystal's structure and ground state.", "Without spin–orbit coupling, the gap in r²SCAN+rVV10 of a compound of Pb, Bi or Po can be far wider than the real one, as it is in PbTe and Bi₂Te₃.", "With spin–orbit coupling a gap in r²SCAN+rVV10 is usually too narrow, so it needn't be nearer the real one than the gap without."], "caution": "Some of these results are doubtful; see the notes after them.", "structure": {"cell": {"a": 4.558, "c": 25.507}, "sites": [["Rb", "3a", 0, 0, 0], ["Bi", "3b", 0, 0, 0.5], ["Te", "6c", 0, 0, 0.2352]], "relaxed_in": "r²SCAN+rVV10", "starting_structure": "a calculated one, made by putting other elements into a structure from the Materials Project or the Crystallography Open Database and relaxing it with the learned potential PET-OMat"}, "values": {"conductivity_W_per_m_K": 1.6, "conductivity_by_axis_W_per_m_K": {"a": 1.7, "b": 1.7, "c": 1.4}, "isotopically_pure_conductivity_W_per_m_K": 1.6, "conductivity_in_100_nm_grains_W_per_m_K": 1.4, "conductivity_by_axis_within_one_100_nm_grain_W_per_m_K": {"a": 1.5, "b": 1.5, "c": 1.1}, "frequency_below_which_heat_is_carried_in_100_nm_grains_cm-1": {"50%": 44, "90%": 92}, "percent_of_heat_by_the_lowest_three_branches_in_100_nm_grains": 60, "lattice_thermal_diffusivity_mm2_per_s": 1.5, "isochoric_heat_capacity_MJ_per_m3_K": 1.07, "heat_carriers": {"median_free_path_nm": 9.4, "median_speed_km_per_s": 1.4, "median_lifetime_ps": 7.0, "percent_of_heat_capacity_that_carries_half_the_heat": 6.4}, "frequency_below_which_heat_is_carried_cm-1": {"50%": 38, "90%": 88}, "percent_of_heat_by_frequency_cm-1": {"0 to 20": 23, "20 to 40": 30, "40 to 60": 16, "60 to 80": 16, "80 to 100": 10, "100 to 120": 4, "over 120": 1}, "percent_of_heat_by_branch": {"1": 25, "2": 22, "3": 19, "4": 4, "5": 7, "6": 6, "7 to 12": 17}, "modes_that_carry_the_most_heat": [{"branch": 2, "at": "q = (1/21, 0, 1/3)", "equivalent_wavevectors": 6, "frequency_cm-1": 10, "speed_km_per_s": 1.8, "lifetime_ps": 170, "percent_of_heat": 2.6}, {"branch": 1, "at": "q = (0, 1/21, 1/3)", "equivalent_wavevectors": 6, "frequency_cm-1": 10, "speed_km_per_s": 1.8, "lifetime_ps": 140, "percent_of_heat": 2.1}, {"branch": 3, "at": "q = (1/21, 0, 0)", "equivalent_wavevectors": 6, "frequency_cm-1": 13, "speed_km_per_s": 3.2, "lifetime_ps": 38, "percent_of_heat": 1.9}, {"branch": 2, "at": "q = (1/21, 0, 0)", "equivalent_wavevectors": 6, "frequency_cm-1": 7, "speed_km_per_s": 2.0, "lifetime_ps": 85, "percent_of_heat": 1.6}, {"branch": 3, "at": "q = (0, 0, 1/3)", "equivalent_wavevectors": 2, "frequency_cm-1": 12, "speed_km_per_s": 2.8, "lifetime_ps": 88, "percent_of_heat": 1.3}, {"branch": 2, "at": "q = (1/21, 1/21, 1/3)", "equivalent_wavevectors": 12, "frequency_cm-1": 15, "speed_km_per_s": 2.1, "lifetime_ps": 31, "percent_of_heat": 1.0}, {"branch": 1, "at": "q = (1/21, 1/21, 1/3)", "equivalent_wavevectors": 12, "frequency_cm-1": 12, "speed_km_per_s": 2.1, "lifetime_ps": 31, "percent_of_heat": 1.0}, {"branch": 1, "at": "q = (1/21, 0, 1/3)", "equivalent_wavevectors": 6, "frequency_cm-1": 8, "speed_km_per_s": 1.3, "lifetime_ps": 120, "percent_of_heat": 1.0}], "heat_capacity_weighted_anharmonic_linewidth_percent_of_frequency": 3.1, "cubic_forces_at_classical_thermal_displacements_percent_of_harmonic": 25, "four_phonon_percent_of_heat_carrying_phonons_scattering": 12, "tunnelling_percent_of_conductivity": 8}, "ground_state": {"method": "r²SCAN+rVV10", "program": "dft", "energy_above_hull_meV_per_atom": 0, "magnetic_order": "none"}, "notes_on_the_results": {"notes": ["The conductivity would be 14% higher without four-phonon scattering, and 2% lower in the relaxation-time approximation.", "Our own correction for the longest sound waves, which phono3py's mesh samples poorly, gives 5% of the conductivity.", "The grains' walls are taken to scatter every phonon. The conductivity in grains includes 0.13 W/(m K) of tunnelling, which was calculated again with the walls' scattering added to the modes' widths. The values by axis within one grain include tunnelling.", "Tunnelling isn't calculated again for the mean values without four-phonon scattering and with one isotope of each element, but is held at 0.13 W/(m K).", "By the fitted force constants, the lowest optical mode at Γ is 52 cm⁻¹, moving the atoms mostly perpendicular to c, with 48% of its kinetic energy on Bi and 47% on Rb; and the lowest mode of the waves that double the cell, at q = (0, 0, 3/2), is 24 cm⁻¹, moving the atoms mostly perpendicular to c, with 64% of its kinetic energy on Bi and 36% on Te. Under 40 cm⁻¹ the fit can be off by tens of cm⁻¹, and can hide a weak instability. A mode can be low because its atoms are heavy, so these shares needn't show which atom is held most loosely.", "A separate calculation of its harmonic spectrum, by frozen waves, found no imaginary mode at its own wavevectors."]}, "run_times": {"this_property": ["Drawing of randomly displaced supercells: 1 s on 4 vCPUs (AMD EPYC).", "r²SCAN+rVV10 single point, 95 runs: from 6 s (16 atoms, 2×2×2 k-mesh) to 88 s (28 atoms, 2×2×2 k-mesh) on 4 vCPUs, summing to 43 min.", "r²SCAN+rVV10 single point, 17 runs: from 6 s to 14 s (both of those: 32 atoms, 2×2×2 k-mesh) on 16 vCPUs, summing to 3.0 min.", "r²SCAN DFPT permittivity and Born charges with their ground state (4 atoms, 108 k-points, 256-point k-mesh for the density and further k-points of its own for the field's response): 96 s on 4 vCPUs (Intel Xeon Platinum 8375C).", "phono3py and FourPhonon, phonon Boltzmann transport with three-phonon scattering and randomly sampled four-phonon processes, after a fit of force constants to given forces (4 atoms, 3,969 three-phonon q-points): 3.2 min on 16 vCPUs (AMD EPYC).", "Together these used 4.6 vCPU-hours."]}}